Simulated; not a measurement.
{"formula": "KNa3Pa4O12", "space_group": "Im-3", "property": "refractive index and optical absorption", "method": {"name": "r²SCAN with spin–orbit coupling, by independent particles, with the shift that would give HSE06's gap without the coupling, and without excitons, local fields or phonons", "program": "dft", "known_error": "In our tests it missed 15 measured gaps of compounds of Tl, Pb or Bi by 0.4 eV on average, mostly too low, and eight refractive indices were 4% too high."}, "notes": ["Each transition is smeared by 0.1 eV, which limits how well an onset is placed.", "r²SCAN misplaces the f levels of Pa, so the transitions from or to them are unreliable.", "The remaining notes are on the crystal's structure and ground state.", "Few compounds of Pa have been made, so a missing competing phase is likelier than usual.", "Where empty 5f levels set the gap, that in r²SCAN can be far narrower than a hybrid functional's, and we haven't tested it against measurement.", "With spin–orbit coupling a gap in r²SCAN is usually too narrow, so it needn't be nearer the real one than the gap without."], "values": {"refractive_index_at_long_wavelengths": 1.93, "electronic_permittivity": 3.71, "refractive_index_at_589_nm": 1.96, "abbe_number": 37, "onset_of_direct_absorption_at_1_per_μm_eV": 5.05, "onset_above_band_gap_eV": 0.63, "onset_of_direct_absorption_at_10_per_μm_eV": 5.71, "direct_absorption_at_589_nm_per_μm": 0, "efficiency_of_an_ideal_solar_cell_0.5_μm_thick_by_direct_absorption_percent": 0.0}, "structure": {"cell": {"a": 8.427}, "sites": [["K", "2a", 0, 0, 0], ["Na", "6b", 0, 0.5, 0.5], ["Pa", "8c", 0.25, 0.25, 0.25], ["O", "24g", 0, 0.1984, 0.2934]], "relaxed_in": "r²SCAN", "starting_structure": "a calculated one from the Alexandria database"}, "ground_state": {"method": "r²SCAN", "program": "dft", "energy_above_hull_meV_per_atom": 7, "magnetic_order": "none"}, "notes_on_the_results": {"notes": ["Every transition is moved up by 1.58 eV, which without the coupling would make the least direct gap 5.21 eV, as in HSE06. The coupling narrows r²SCAN's least direct gap by 0.62 eV, to 3.01 eV, which the shift makes 4.59 eV. It narrows r²SCAN's band gap by 0.60 eV, and the same change turns the 5.01 eV in HSE06 into 4.42 eV.", "Direct absorption that is under 1 per μm, but can still matter in a thick piece, begins at the least direct gap of 4.59 eV.", "Up to 12 eV, the mean ε₂, smoothed by 0.1 eV, has peaks of 5.1 at 7.6 eV and 5.4 at 9.4 eV.", "Without the coupling, by the same functional and shift, absorption would reach 1 per μm at 5.55 eV, which is 0.54 eV above its band gap of 5.01 eV; the index at 589 nm would be 1.97; the Abbe number would be 36.2; a film's efficiency would be 0.0%."]}, "run_times": {"this_property": ["r²SCAN single point (20 atoms, 32 k-points): 10 s on 4 vCPUs (AMD EPYC).", "HSE06 single point with band energies (20 atoms, 3×3×3 k-mesh, bands at 3 k-points): 51 s on 16 vCPUs (AMD EPYC).", "r²SCAN+SOC single point with band energies (20 atoms, 32 k-points, with a search for the band edges over many further k-points): 14 s on 16 vCPUs (AMD EPYC).", "r²SCAN+SOC single point with independent-particle optics (20 atoms, 4×4×4 k-mesh, 20×20×20 k-mesh for the optics, 222 empty bands): 59 min on 32 vCPUs (Intel Xeon).", "r²SCAN single point with independent-particle optics (20 atoms, 4×4×4 k-mesh, 20×20×20 k-mesh for the optics, 191 bands): 1.9 min on 16 vCPUs (Intel Xeon).", "r²SCAN single point with independent-particle optics (20 atoms, 4×4×4 k-mesh, 191 bands, k·p interpolation between the k-points): 85 s on 4 vCPUs (Intel Xeon).", "Together these used 32 vCPU-hours."]}}